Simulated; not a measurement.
{"material": "amorphous SiO₂/largely crystalline HfO₂ with an oxide layer of 75% Nd and 25% Sm", "family": "dipole layers between amorphous silica and largely crystalline hafnia", "design": {"dopant": "Sm", "codopant": "Nd", "share": 75}, "added_cations_1e14_per_cm2": {"Nd": 5.44, "Sm": 1.81}, "method": "Learned potentials made this structure. NEP89 quenched the two films, and PET-MAD relaxed them, and then, with every mass set to 25 u, melted the middle of the stack at 5000 K, held it at 3200 K for 4.5 ps, cooled it to 1400 K in 9 ps and then to 100 K, and relaxed it. r²SCAN in our DFT code at 500 eV (PAW, Γ point, dipole correction) then relaxed it for up to 12 steps, towards 0.12 eV/Å. Atoms tagged 0 stayed where the potentials put them, and those tagged 2 moved as one body. The undoped stacks' and crystalline oxides' values were calculated beforehand in our DFT code, with the same PAW files. A threshold shift is the vacuum step of a blank, which is the same stack with a layer of HfO₂, less this stack's. The learned potential is poor for open 4f shells, so it melted La in place of Nd, and only the DFT relaxation tells the two apart. There Nd is trivalent, with its 4f electrons held in the core, so their levels are left out of the gap. The learned potential is poor for open 4f shells, so it melted Y in place of Sm, and only the DFT relaxation tells the two apart. There Sm is trivalent, with its 4f electrons held in the core, so their levels are left out of the gap.", "check_against_measurements": "This method missed its check: for six elements, differences between mean shifts were 0.32 V off, where 0.25 was allowed and predicting no change gives 0.44. That supports a large change's direction, and not its size. The other quantities are unchecked. No measured shift was compared for Nd. No measured shift was compared for Sm.", "limits": "There is no silicon channel, gate metal or fixed charge, and the layer was put at the interface by hand. The potentials have no explicit long-range electrostatics. PET-MAD's energies favour large dipoles more than r²SCAN's do, so it probably exaggerates differences between layers. The slab's free faces can set its gap. The melt's height is fixed by an assumed volume for each oxide, which the added thickness mostly repeats.", "note": "This is one small glass. Its step scatters from glass to glass by 0.6 to 1.2 V, depending on the layer, so only the mean of many is a prediction. A state's shares are as our DFT code divides it among the atoms, and another division would give other shares.", "caution": "Some of these results are doubtful; see the notes after them.", "zero_of_the_shifts": "The blank only adds HfO₂ to HfO₂, which should shift nothing, yet its vacuum step lies 0.26 ± 0.05 V from that of the stack with no layer, for an unknown cause. So the zero of these shifts is unsure by about that much, and those from the blank were mostly more negative than the measured ones.", "threshold_shift_of_all_cells_V": {"mean": -0.48, "standard_error": 0.07, "cells": 128, "mean_from_the_stack_with_no_layer": -0.215}, "r2SCAN": {"vacuum_step_hafnia_less_silica_eV": 0.078, "slab_gap_eV": 3.455, "highest_filled_state_shares": {"O": 0.93, "Si": 0.0, "Hf": 0.02, "Sm": 0.0, "Nd": 0.05}, "lowest_empty_state_shares": {"O": 0.67, "Si": 0.29, "Hf": 0.0, "Sm": 0.01, "Nd": 0.03}, "threshold_shift_V": -1.43, "largest_force_left_eV_per_angstrom": 0.119, "dopants": {"Nd": {"effective_coordination_number": 5.25, "oxygen_bond_angstrom": 2.38, "share_of_its_oxygens_on_Si": 0.09, "share_of_its_oxygens_on_Hf": 0.73}, "Sm": {"effective_coordination_number": 5.41, "oxygen_bond_angstrom": 2.3, "share_of_its_oxygens_on_Si": 0.23, "share_of_its_oxygens_on_Hf": 0.54}}, "Si_O_Si_bridges": 47, "oxygens_on_one_Si": 2, "O_O_bonds": 0}, "structure_from_the_learned_potentials": {"cell_angstrom": [10.5, 10.5, 29.0], "elements": "O O O O Si O O Si O Si O Si O O O O O Si Si O O Si Si Si O Si O O O Si O O O Si Si O O O Si O Si O O Si O Si O O Si O O O O O Si O O O O O O Si O Si Si O O O Si O O Si O O Hf O O O O O Hf O Hf Hf O O O Hf Hf O Hf Hf O O Hf Hf O O O O O O O O O Hf O O Hf Hf O O O O O O O Hf O O O Hf Hf Hf O Hf Hf O O O Hf O O O Hf O O O Hf O Hf O Hf O O O O O O O Sm Nd Nd O Nd Sm Nd Nd O O O O Nd O", "tags": "11101010110011101010101001111111010100000111000000000001100111001111000111221212221211212222211111112212122121221211212111211122221221122111212211111111111111111111", "positions_angstrom": [[2.584, 5.674, 11.282], [7.761, 8.375, 9.453], [1.718, 2.654, 12.342], [5.884, 2.443, 5.358], [0.758, 1.789, 11.43], [0.564, 1.267, 5.272], [7.229, 1.864, 11.85], [8.22, 1.629, 8.158], [8.751, 6.026, 9.291], [3.839, 5.182, 10.292], [4.979, 0.571, 7.123], [3.121, 4.092, 7.54], [6.684, 9.666, 11.49], [0.573, 9.352, 9.606], [1.095, 7.96, 11.774], [8.508, 2.124, 5.118], [9.247, 9.289, 11.515], [9.2, 8.319, 5.735], [1.49, 8.253, 8.842], [8.0, 7.351, 5.129], [5.65, 1.235, 9.504], [5.835, 0.018, 8.376], [7.846, 8.608, 11.059], [1.862, 1.843, 8.635], [3.276, 1.653, 5.489], [4.382, 7.768, 8.936], [8.495, 2.165, 9.629], [3.14, 4.95, 8.876], [10.339, 5.667, 11.457], [1.202, 6.514, 10.999], [8.144, 4.321, 11.264], [1.014, 6.797, 9.419], [7.012, 6.582, 7.406], [8.744, 5.786, 10.893], [3.934, 6.487, 6.027], [2.996, 8.449, 9.418], [9.583, 1.3, 7.354], [5.411, 6.386, 5.333], [4.66, 1.943, 6.307], [0.157, 7.94, 5.086], [6.974, 6.236, 5.804], [9.781, 2.406, 11.876], [3.171, 1.797, 9.61], [8.368, 2.696, 11.127], [1.915, 0.639, 7.543], [9.534, 1.0, 5.751], [1.792, 3.168, 7.672], [2.84, 7.321, 5.168], [8.152, 7.243, 8.366], [7.395, 0.229, 7.97], [2.162, 9.77, 5.282], [4.149, 7.168, 7.469], [7.429, 4.682, 5.486], [3.195, 5.057, 6.252], [1.643, 8.293, 5.665], [6.453, 0.378, 13.808], [4.767, 6.542, 10.003], [9.048, 9.944, 5.484], [7.467, 2.858, 7.4], [7.956, 7.033, 11.607], [4.768, 1.258, 11.833], [6.264, 0.607, 12.268], [4.41, 3.12, 7.396], [1.981, 0.748, 5.898], [4.546, 2.06, 10.405], [0.722, 1.853, 9.79], [5.395, 9.035, 8.816], [0.873, 0.201, 11.877], [7.337, 3.072, 5.792], [9.196, 7.953, 7.338], [1.437, 8.235, 7.262], [0.337, 9.323, 11.224], [2.111, 3.506, 18.118], [3.996, 0.746, 20.108], [2.218, 0.461, 23.486], [0.465, 6.86, 23.911], [5.959, 3.391, 18.17], [2.221, 9.708, 21.902], [7.462, 0.522, 19.894], [5.718, 9.715, 21.899], [9.217, 0.463, 23.484], [5.718, 7.188, 22.1], [9.232, 9.836, 19.669], [5.718, 0.465, 23.483], [7.348, 1.678, 16.311], [7.621, 5.75, 19.749], [5.718, 1.938, 22.093], [9.284, 7.624, 15.857], [7.469, 8.302, 22.382], [7.468, 4.42, 23.856], [5.717, 5.715, 23.488], [0.469, 3.048, 22.384], [3.969, 4.419, 23.859], [0.448, 3.228, 20.201], [7.24, 7.308, 18.521], [7.482, 1.823, 18.303], [10.335, 9.07, 14.907], [7.525, 3.246, 20.25], [1.756, 4.256, 14.668], [0.846, 1.148, 15.817], [0.468, 4.418, 23.856], [9.218, 7.183, 22.09], [0.472, 0.502, 19.786], [7.471, 6.862, 23.91], [7.44, 8.542, 20.226], [7.469, 3.052, 22.382], [2.218, 7.181, 22.096], [0.36, 8.508, 20.254], [3.967, 8.3, 22.386], [9.3, 4.516, 19.692], [7.468, 9.67, 23.858], [0.466, 9.667, 23.853], [5.71, 8.731, 18.176], [2.218, 1.931, 22.095], [5.545, 0.835, 18.1], [3.99, 8.622, 20.227], [3.966, 6.861, 23.914], [5.931, 4.52, 19.791], [9.219, 1.934, 22.095], [0.725, 7.212, 16.616], [3.982, 3.604, 20.05], [2.015, 4.516, 19.851], [3.967, 3.051, 22.384], [3.928, 7.588, 18.371], [5.33, 6.182, 18.788], [2.284, 10.14, 19.803], [2.217, 5.711, 23.488], [5.717, 4.466, 21.901], [3.967, 1.611, 23.91], [3.969, 9.669, 23.86], [3.99, 2.245, 18.217], [7.467, 1.612, 23.908], [9.215, 9.711, 21.9], [9.369, 5.921, 14.735], [5.649, 10.067, 19.814], [9.219, 4.46, 21.898], [0.468, 1.609, 23.914], [2.53, 0.824, 18.046], [0.478, 7.153, 18.661], [3.682, 7.428, 16.431], [9.218, 5.714, 23.482], [9.052, 3.166, 18.102], [0.469, 8.297, 22.382], [2.22, 4.46, 21.903], [7.524, 6.606, 16.698], [9.14, 0.501, 17.948], [0.428, 5.772, 20.189], [7.859, 9.135, 15.708], [9.735, 5.592, 18.012], [9.177, 8.246, 18.214], [0.493, 1.835, 17.993], [2.696, 5.179, 16.378], [2.726, 1.97, 14.524], [3.626, 10.447, 15.058], [5.809, 10.144, 15.926], [10.464, 4.326, 13.574], [9.07, 0.622, 15.072], [1.871, 9.301, 15.983], [9.25, 3.08, 14.7], [3.893, 2.941, 16.327], [4.583, 3.743, 10.674], [2.476, 6.128, 18.684], [8.149, 4.371, 16.188], [2.128, 8.718, 18.353]]}, "structure_after_r2SCAN": {"cell_angstrom": [10.5, 10.5, 29.0], "elements": "O O O O Si O O Si O Si O Si O O O O O Si Si O O Si Si Si O Si O O O Si O O O Si Si O O O Si O Si O O Si O Si O O Si O O O O O Si O O O O O O Si O Si Si O O O Si O O Si O O Hf O O O O O Hf O Hf Hf O O O Hf Hf O Hf Hf O O Hf Hf O O O O O O O O O Hf O O Hf Hf O O O O O O O Hf O O O Hf Hf Hf O Hf Hf O O O Hf O O O Hf O O O Hf O Hf O Hf O O O O O O O Sm Nd Nd O Nd Sm Nd Nd O O O O Nd O", "tags": "11101010110011101010101001111111010100000111000000000001100111001111000111221212221211212222211111112212122121221211212111211122221221122111212211111111111111111111", "positions_angstrom": [[2.576, 5.617, 11.277], [7.737, 8.362, 9.443], [1.802, 2.483, 12.316], [5.884, 2.443, 5.358], [0.778, 1.696, 11.414], [0.564, 1.267, 5.272], [7.244, 1.814, 11.815], [8.22, 1.629, 8.158], [8.753, 6.023, 9.283], [3.849, 5.164, 10.296], [4.979, 0.571, 7.123], [3.121, 4.092, 7.54], [6.655, 9.624, 11.451], [0.518, 9.275, 9.589], [1.082, 7.888, 11.734], [8.508, 2.124, 5.118], [9.217, 9.232, 11.507], [9.2, 8.319, 5.735], [1.484, 8.213, 8.843], [8.0, 7.351, 5.129], [5.648, 1.234, 9.494], [5.835, 0.018, 8.376], [7.815, 8.557, 11.057], [1.862, 1.843, 8.635], [3.276, 1.653, 5.489], [4.373, 7.768, 8.943], [8.517, 2.156, 9.615], [3.16, 4.942, 8.873], [10.336, 5.605, 11.407], [1.191, 6.444, 10.967], [8.135, 4.276, 11.236], [1.052, 6.732, 9.38], [7.012, 6.582, 7.406], [8.744, 5.74, 10.887], [3.934, 6.487, 6.027], [2.986, 8.45, 9.415], [9.583, 1.3, 7.354], [5.411, 6.386, 5.333], [4.66, 1.943, 6.307], [0.157, 7.94, 5.086], [6.974, 6.236, 5.804], [9.816, 2.36, 11.835], [3.181, 1.808, 9.593], [8.388, 2.66, 11.124], [1.915, 0.639, 7.543], [9.534, 1.0, 5.751], [1.792, 3.168, 7.672], [2.84, 7.321, 5.168], [8.152, 7.243, 8.366], [7.395, 0.229, 7.97], [2.162, 9.77, 5.282], [4.149, 7.168, 7.469], [7.429, 4.682, 5.486], [3.195, 5.057, 6.252], [1.643, 8.293, 5.665], [6.51, 0.315, 13.779], [4.756, 6.541, 10.004], [9.048, 9.944, 5.484], [7.467, 2.858, 7.4], [7.926, 6.98, 11.586], [4.779, 1.216, 11.823], [6.278, 0.56, 12.258], [4.41, 3.12, 7.396], [1.981, 0.748, 5.898], [4.549, 2.046, 10.414], [0.727, 1.79, 9.775], [5.383, 9.034, 8.796], [0.859, 0.109, 11.847], [7.337, 3.072, 5.792], [9.196, 7.953, 7.338], [1.437, 8.235, 7.262], [0.301, 9.239, 11.213], [2.274, 3.104, 17.988], [4.025, 0.329, 19.972], [2.234, 0.042, 23.328], [0.482, 6.441, 23.752], [5.934, 3.001, 18.059], [2.238, 9.289, 21.744], [7.496, 0.104, 19.768], [5.735, 9.296, 21.74], [9.233, 0.043, 23.326], [5.735, 6.769, 21.941], [9.239, 9.42, 19.508], [5.734, 0.046, 23.324], [7.344, 1.4, 16.218], [7.626, 5.346, 19.541], [5.734, 1.519, 21.934], [9.222, 7.34, 15.672], [7.486, 7.883, 22.224], [7.485, 4.0, 23.697], [5.734, 5.295, 23.329], [0.486, 2.628, 22.226], [3.986, 4.0, 23.701], [0.49, 2.836, 20.016], [7.205, 6.914, 18.334], [7.492, 1.456, 18.213], [10.299, 8.751, 14.697], [7.531, 2.846, 20.098], [1.967, 3.88, 14.747], [0.937, 0.66, 15.672], [0.484, 3.998, 23.697], [9.235, 6.764, 21.931], [0.474, 0.074, 19.639], [7.488, 6.443, 23.751], [7.405, 8.123, 20.062], [7.485, 2.633, 22.223], [2.234, 6.761, 21.938], [0.395, 8.094, 20.072], [3.983, 7.881, 22.228], [9.313, 4.135, 19.56], [7.485, 9.251, 23.699], [0.483, 9.248, 23.695], [5.692, 8.34, 17.966], [2.235, 1.512, 21.936], [5.606, 0.42, 18.0], [3.989, 8.2, 20.05], [3.982, 6.441, 23.756], [5.936, 4.144, 19.654], [9.236, 1.514, 21.936], [0.601, 6.954, 16.446], [4.004, 3.178, 19.959], [2.04, 4.141, 19.703], [3.984, 2.632, 22.226], [3.914, 7.204, 18.148], [5.292, 5.77, 18.611], [2.29, 9.691, 19.647], [2.234, 5.292, 23.329], [5.734, 4.047, 21.742], [3.984, 1.192, 23.752], [3.986, 9.25, 23.701], [4.028, 1.774, 18.201], [7.483, 1.193, 23.75], [9.232, 9.292, 21.741], [9.334, 5.617, 14.592], [5.685, 9.62, 19.668], [9.235, 4.041, 21.74], [0.484, 1.19, 23.755], [2.572, 0.382, 17.936], [0.485, 6.749, 18.456], [3.667, 6.954, 16.231], [9.234, 5.294, 23.323], [9.049, 2.791, 17.994], [0.485, 7.878, 22.223], [2.237, 4.04, 21.745], [7.512, 6.204, 16.532], [9.13, 0.11, 17.766], [0.443, 5.379, 20.02], [7.784, 8.843, 15.57], [9.757, 5.167, 17.839], [9.136, 7.849, 18.074], [0.538, 1.478, 17.862], [3.16, 4.6, 16.353], [2.712, 1.53, 14.502], [3.654, 9.992, 14.884], [5.799, 9.965, 15.813], [10.655, 4.09, 13.589], [9.093, 0.289, 15.108], [1.867, 8.864, 15.793], [9.493, 2.711, 14.728], [4.02, 2.34, 16.211], [4.605, 3.731, 10.664], [2.481, 5.714, 18.471], [8.305, 4.029, 16.139], [2.132, 8.318, 18.136]]}, "notes_on_the_results": {"known_limit": "Where our DFT code holds a lanthanide's 4f shell in the core, it uses pslibrary's PAW files with an added f projector. That projector was set by agreement with VASP, so a repeat in VASP isn't wholly independent. "}, "run_times": ["melt and quench of 2 cells with the learned potential PET-MAD, 64 runs (164 atoms): 2,916 to 4,838 s each on 4 vCPUs (AMD EPYC, Intel Xeon).", "r²SCAN relaxation in our DFT code, 128 runs (164 atoms): 154 to 1,115 s each on 16 vCPUs (AMD EPYC, Intel Xeon).", "HSE06 single point in our DFT code, 4 runs (164 atoms): 474 to 1,267 s each on 16 vCPUs (AMD EPYC, Intel Xeon)."]}